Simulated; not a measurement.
{"formula": "Bi3MnO7", "space_group": "Pm", "property": "altermagnetism and spin splitting", "method": {"name": "r²SCAN+U (U = 1.7 eV on Mn)", "program": "dft", "known_error": "Its classing of a given order agreed with a second analysis for all 137 antiferromagnets in our tests, so it is as sure as the calculated order and structure."}, "notes": ["The values leave out spin–orbit coupling.", "The remaining notes are on the crystal's structure and ground state.", "In our tests on oxides, the gap in r²SCAN with a U missed measured ones by 0.5 eV on average, and was about as often too wide as too narrow.", "r²SCAN+U can choose the wrong magnetic order, or give one to a crystal that really has none."], "caution": "The crystal's structure or ground state is in some doubt; see the notes after the results.", "values": {"is_altermagnet": false, "largest_spin_moment_within_a_sphere_μB": 2.66, "best_other_order_less_best_altermagnet_meV_per_magnetic_atom": -68}, "structure": {"cell": {"a": 6.487, "b": 7.452, "c": 6.576, "beta": 106.5}, "sites": [["Bi", "1a", 0, 0, 0], ["Bi", "1a", 0.4125, 0, 0.5178], ["Bi", "1b", 0.4147, 0.5, 0.5872], ["Bi", "1b", 0.923, 0.5, 0.014], ["Bi", "2c", 0.8635, 0.2435, 0.4503], ["Mn", "2c", 0.4406, 0.2568, 0.0296], ["O", "1a", 0.0234, 0, 0.3417], ["O", "1a", 0.3844, 0, 0.0758], ["O", "1a", 0.768, 0, 0.6178], ["O", "1b", 0.0367, 0.5, 0.3376], ["O", "1b", 0.4772, 0.5, 0.9599], ["O", "1b", 0.7731, 0.5, 0.694], ["O", "2c", 0.1381, 0.2891, 0.9887], ["O", "2c", 0.3916, 0.2173, 0.7351], ["O", "2c", 0.5145, 0.2882, 0.3333], ["O", "2c", 0.7539, 0.2448, 0.0814]], "relaxed_in": "r²SCAN+U (U = 1.7 eV on Mn)", "starting_structure": "a calculated one from the Alexandria database"}, "ground_state": {"method": "r²SCAN+U", "program": "dft", "energy_above_hull_meV_per_atom": 54, "magnetic_order": "antiferromagnetic"}, "notes_on_the_results": {"notes": ["In the calculated order, spins are parallel out to 3.62 Å, and opposed in all of the Mn–Mn pairs at 3.83 Å. The real crystal's pattern can be another.", "It isn't an altermagnet, since a translation takes one spin's atoms to the other's, which makes the two spins' bands the same at every k-point. Of the orders that were searched, the best altermagnet lies 68 meV per Mn higher. That compares the best order of each sort on the structure and k-points of the search's rougher runs, and so leaves out what each gains by relaxing.", "The remaining notes are on the crystal's structure and ground state.", "The crystal's relaxation began in space group C222_1 with 22 atoms in the primitive cell, and didn't keep that symmetry.", "Against the structure on which the magnetic orders were first compared, the lowest one's relaxation strains the crystal by up to 1.9% and shifts atoms by up to 0.87 Å.", "The ground state's band edges weren't searched for again with spin–orbit coupling, so its gap with that may be too wide."]}}